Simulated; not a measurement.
{"formula": "Cr4PtGa17", "space_group": "F-43m", "property": "electric field gradients and quadrupole couplings", "method": {"name": "r²SCAN", "program": "dft", "known_error": "In our tests on 74 crystals, none a known magnet or with a U, 83 quadrupole couplings lay typically 10% from the measured ones, but small ones can be far off, and in four salts with nearly degenerate d orbitals Fe's Mössbauer splittings were mostly 1.6 to 3 times too large."}, "notes": ["The gradients are for atoms at rest. Vzz is the tensor's principal value of largest size. A coupling is the size of eQVzz/h, for the isotope's tabulated quadrupole moment Q (Stone, IAEA, INDC(NDS)-0833, 2021). A site's number counts its element's sites in the structure's order.", "Spin–orbit coupling is left out, which can move the gradients at and beside Pt. In our tests it moved some heavy elements' by next to nothing, and Bi's in Bi₂Se₃ by over half.", "The remaining notes are on the crystal's structure and ground state.", "r²SCAN puts the magnetic metals Cr, Fe and Co too low in energy beside many of their compounds, so one that has been made can seem unstable, most of all where that element is among its competing phases.", "r²SCAN can give a metal moments that are too large, or that the real one lacks, and can choose the wrong order."], "caution": "Some of these results are doubtful; see the notes after them.", "structure": {"cell": {"a": 11.317}, "sites": [["Cr", "16e", 0.5945, 0.5945, 0.5945], ["Pt", "4a", 0, 0, 0], ["Ga", "4c", 0.25, 0.25, 0.25], ["Ga", "16e", 0.3724, 0.3724, 0.3724], ["Ga", "24f", 0.216, 0, 0], ["Ga", "24g", 0.5665, 0.25, 0.25]], "relaxed_in": "r²SCAN", "starting_structure": "a calculated one from the Open Quantum Materials Database"}, "values": {"sites": {"Cr": {"Vzz_1e21_V_per_m2": -0.83, "asymmetry": 0.65, "isotope": "53Cr", "quadrupole_coupling_size_MHz": 3.0, "highest_NQR_line_MHz": 1.6}, "Pt": {"Vzz_1e21_V_per_m2": null}, "Ga1": {"Vzz_1e21_V_per_m2": 0.27, "asymmetry": 0.0, "Vzz_axis": "along ⟨100⟩", "isotope": "69Ga", "quadrupole_coupling_size_MHz": 1.11, "highest_NQR_line_MHz": 0.554}, "Ga2": {"Vzz_1e21_V_per_m2": -12.4, "asymmetry": 0.06, "Vzz_axis": "along ⟨111⟩ (towards a neighbouring Ga)", "isotope": "69Ga", "quadrupole_coupling_size_MHz": 51.1, "highest_NQR_line_MHz": 25.6}, "Ga3": {"Vzz_1e21_V_per_m2": -15.4, "asymmetry": 0.66, "Vzz_axis": "along ⟨100⟩ (towards a neighbouring Pt)", "isotope": "69Ga", "quadrupole_coupling_size_MHz": 63.5, "highest_NQR_line_MHz": 34.0}, "Ga4": {"Vzz_1e21_V_per_m2": -15.9, "asymmetry": 0.08, "Vzz_axis": "along ⟨110⟩ (towards a neighbouring Cr)", "isotope": "69Ga", "quadrupole_coupling_size_MHz": 65.7, "highest_NQR_line_MHz": 32.9}}}, "ground_state": {"method": "r²SCAN", "program": "dft", "energy_above_hull_meV_per_atom": 39, "magnetic_order": "antiferromagnetic", "kind_of_order_is_decided_in_this_method": false}, "notes_on_the_results": {"notes": ["In 10²¹ V/m², Vzz comes out as +0.09 (asymmetry 0.00) at Pt. That isn't given as a value, since this run lacks the harder PAW data that we use for that element.", "At Ga1, a coarser mesh of k-points changes the gradient by 6%.", "By Löwdin's projections, Ga2's p orbital along the axis of Vzz holds 0.88 electrons, and the two across it 0.65 each on average; Ga3's p orbital along the axis of Vzz holds 0.86 electrons, and the two across it 0.55 each on average; Ga4's p orbital along the axis of Vzz holds 0.81 electrons, and the two across it 0.53 each on average. These counts move charge from anions to cations, so they compare only between sites with like neighbours, and to about 0.03 electron. In our tests such counts followed large changes of a gradient, but not always those of about 10%.", "The structure's symmetry would allow no gradient at Ga1, but the magnetic order, or a distortion too slight to be shown, breaks that symmetry.", "At Cr, a coarser mesh of k-points may change the gradient by up to a quarter, or by 0.04 × 10²¹ V/m² where it is small.", "The gradients are those of the magnetic state, whose order, uneven filling of the orbitals or slight distortion can give a site a gradient or an asymmetry that the structure's symmetry forbids. Where it makes a site's atoms differ, the largest is given. Vzz runs from −15.9 to −15.3 at Ga4. An NQR line leaves out the hyperfine field of that order, which would split it.", "The remaining notes are on the crystal's structure and ground state.", "The magnetic order is undecided, since the lowest states are too close to rank with confidence."]}, "run_times": {"this_property": ["r²SCAN single point with electric field gradients, 2 runs (22 atoms, spin-polarised): 3.2 min (6×6×6 k-mesh) and 8.1 min (8×8×8 k-mesh) on 16 vCPUs (Intel Xeon).", "r²SCAN single point (22 atoms, 6×6×6 k-mesh, spin-polarised): 4.9 min on 16 vCPUs (Intel Xeon).", "Together these used 4.3 vCPU-hours."]}}